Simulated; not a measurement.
{"property": "core-level binding energies and their shifts (XPS)", "surface": "α-cristobalite SiO₂(101) with 4.9 single silanols per nm²", "species": "EtOH (ethanol), adsorbed whole. No atom of it is within bonding distance of the surface. It donates 1 hydrogen bond and accepts 2 hydrogen bonds.", "structure_from": "r²SCAN+rVV10 in our DFT code relaxed it, after a search with a learned potential. It's the lowest structure found in which the adsorbate stays whole, and its reactions, which may lead lower, weren't searched for. In that functional it lies at -0.87 eV from the clean slab and the free adsorbate.", "series": ["Core levels after adsorption of water and the alcohols, ROH, on α-cristobalite SiO₂(101) with 4.9 single silanols per nm², changing the group R", "Core levels after adsorption of ethyl compounds, EtX, on α-cristobalite SiO₂(101) with 4.9 single silanols per nm², changing the head group X", "Core levels after adsorption of EtOH on hydroxylated crystalline oxides, changing the oxide", "Core levels after adsorption of EtOH on hydroxylated SiO₂, changing its form and face", "Core levels after adsorption of EtOH on the metals, nitrides and oxides that meet in selective deposition, changing the surface", "Core levels after adsorption of EtOH on α-cristobalite SiO₂(101), changing how the surface is ended"], "slab": "The slab was cut from the bulk crystal, with two sheets of tetrahedra. Its lowest layers are held at the bulk's places, and their cut bonds are capped with H. Its top was annealed with the learned potential PET-MAD-S 1.6, and r²SCAN+rVV10 then chose among several forms. Here its cell has 65 O, 32 Si, 22 H and 2 C in all, on 1.63 nm², which makes 0.61 of the added species per nm².", "definition": "A binding energy is the energy that takes one electron out of that atom's core shell, with the other electrons relaxed and the nuclei held, as in the main line of an X-ray photoelectron spectrum (XPS). It counts from the clean face's vacuum level, with the substrate's own lines held where they are on the clean face, as spectra are aligned in practice. A measured spectrum counts from the sample's Fermi level, and so lies several eV lower, so it's the distances between the lines here, the substrate's included, that compare with one. A shift is this line less the other, so that a positive one is a higher binding energy. Its initial-state part is the change in the depth of the shell's Kohn–Sham level without a hole, and its final-state part is the rest, which is negative where the hole is better screened. Satellites, multiplets and vibrations are left out.", "method": "Plane-wave PAW DFT in VASP 6.6.1, in r²SCAN, HSE06 and PBEsol, all on that one structure, with a cutoff of 450 eV, real-space projectors, Gaussian smearing of 0.05 eV, the Γ point, and the Coulomb kernel cut off across the vacuum. The PAW files are O, Si_GW, H and C. Each energy is the difference of two self-consistent total energies, with and without the hole (ΔSCF). The hole is spherical and has no spin, and the rest of the core is frozen. The runs have no spin. The electron leaves the slab. Our own classical correction turns the thin slab, with a hole in every cell, into a thick solid with one hole. It treats the hole as a charge in a layered dielectric (after Komsa and Pasquarello, Phys. Rev. Lett. 110, 095505, 2013), whose permittivity is the slab's own answer to a field in r²SCAN. With a hole the bands' fillings are held, with few or no empty bands, so VASP's warnings of too few bands and of their order are expected. The energy is minimised until a step gains under 3 meV, or for at most 16 steps (twice, if those still gain over 30), in PBEsol from the ground state's orbitals, and then in each other functional from the last one's. That aims at the state which grows out of the ground state, though where the hole pulls an empty level down, electrons can drift into it. Charges are Bader's, from critic2, and count the hole's own. They're only a rough guide to a shift, since a hole makes its atom's basin swell, and the border between two atoms of one element moves easily. So a species' gain of Bader electrons overstates what the hole draws from the slab, most of all where its atom is bonded to the surface. A bond here is a distance within about 0.4 Å of the sum of two covalent radii.", "scale": "The calculation gives only differences, so each functional is made to match one measured line of each element, which no shift depends on: O 1s at 539.9 eV in H2O gas (as given by Ozaki et al., 2016); C 1s at 290.84 eV in CH4 gas (as given by Wang and Chong, 2025); Si 2p3/2 at 107.1 eV in SiH4 gas (our estimate from the 107.3 eV that Ozaki et al., 2016 give for Si 2p, which we take for the doublet's centre).", "known_errors": "Our lab check was on OH, water and small molecules on oxides, half of them on TiO₂. r²SCAN missed 14 measured shifts between two lines of one element in one sample by 0.30 eV on average, or 11% of their mean size (HSE06 by 0.31 eV and PBEsol by 0.29 eV), and by 1.1 at most, and had the right sign in 14 of the 14 of 0.2 eV or more. It missed 4 distances between lines of unlike elements by 0.34 eV on average, or 0.16% (HSE06 by 0.26 eV and PBEsol by 0.53 eV), and by 0.5 at most. That met our own marks. It had no case like this one, with such a species on this sort of substrate, so these values' errors may be larger. On the molecules by which we chose the PAW files, r²SCAN's shifts differed on average from those of all-electron PySCF, whose whole core relaxes, by 0.03 eV for O (2%; 8 molecules; 0.05 eV in the final-state part alone), 0.05 eV for C (1%; 10 molecules; 0.03 eV in the final-state part alone) and 0.18 eV for Si (7%; 6 molecules; 0.11 eV in the final-state part alone). In tests on a few insulators and semiconductors, a line moved by 0.03 eV on average and 0.16 at most with the holes twice as far apart, at the same coverage (21 holes, in PBEsol); by 0.03 eV on average and 0.10 at most with a thicker slab (9 holes, in PBEsol); by 0.01 eV on average and 0.08 at most with a finer k-mesh (15 holes, in PBEsol); by 0.03 eV on average and 0.13 at most with a cutoff of 600 eV and exact projectors (9 holes, in r²SCAN). Between our thin slabs of one compound, the distance of the substrate's own lines from each other varies by up to about 0.4 eV (0.7 in SrTiO₃). No shift of a surface species from a free molecule was checked against measurements, and such a one also has the error of the face's vacuum level. The lines are for this coverage, and include the field of the species in the other cells. In three PBEsol tests outside metals, a quarter of the coverage moved a line by 0.14 to 0.37 eV, or 14 to 27% of the species' change to the vacuum level. A line also depends on its structure: bonds 0.02 Å shorter moved one molecule's Hf 4f by 0.22 eV.", "substrate": {"about": "Its own lines are of a hole on one atom near the clean slab's middle, which is only 4 Å under its outermost atoms, moved by their initial-state shifts to the mean of that element's atoms there.", "binding_energy_eV": {"Si 2p3/2": {"r²SCAN": 108.64, "HSE06": 108.69, "PBEsol": 108.4}, "O 1s": {"r²SCAN": 537.97, "HSE06": 537.95, "PBEsol": 537.94}}, "electronic_permittivity_in_the_slab's_middle_in_r²SCAN": 2.2, "change_of_the_vacuum_level_from_the_clean_face's_in_r²SCAN_eV": -0.46}, "lines": [{"line": "O 1s", "atom": "O1", "which_is": "O in EtOH (which has no bond to the surface), bonded to H and C", "atoms_like_it_with_itself": 1, "bond_lengths_ang": {"H": [0.98], "C": [1.44]}, "hydrogen_bonds": ["accepted from O, 1.72 Å from the H", "accepted from O, 1.81 Å from the H", "donated to O, 1.83 Å from the H"], "height_over_the_clean_face's_outermost_heavy_atom_ang": 1.2, "binding_energy_eV": {"r²SCAN": 538.91, "HSE06": 538.92, "PBEsol": 538.97}, "shifts": [{"from": "the substrate's own line", "eV": {"r²SCAN": 0.94, "HSE06": 0.97, "PBEsol": 1.03}, "initial-state_part_in_r²SCAN_eV": 0.66, "final-state_part_in_r²SCAN_eV": 0.28}, {"from": "free EtOH's O bonded to H and C", "eV": {"r²SCAN": 0.15, "HSE06": 0.16, "PBEsol": 0.14}, "initial-state_part_in_r²SCAN_eV": 1.43, "final-state_part_in_r²SCAN_eV": -1.28}], "in_r²SCAN": {"bader_charge_without_and_with_the_hole_e": [-1.21, -0.75], "species'_gain_of_bader_electrons_with_the_hole": 0.13, "correction_for_the_hole's_images_already_included_eV": 2.23}}, {"line": "C 1s", "atom": "C2", "which_is": "C in EtOH (which has no bond to the surface), bonded to 2 H, O and C", "atoms_like_it_with_itself": 1, "bond_lengths_ang": {"H": [1.09, 1.09], "O": [1.44], "C": [1.51]}, "height_over_the_clean_face's_outermost_heavy_atom_ang": 2.5, "binding_energy_eV": {"r²SCAN": 292.6, "HSE06": 292.64, "PBEsol": 292.57}, "shifts": [{"from": "free EtOH's C bonded to 2 H, O and C", "eV": {"r²SCAN": 0.26, "HSE06": 0.26, "PBEsol": 0.22}, "initial-state_part_in_r²SCAN_eV": 0.98, "final-state_part_in_r²SCAN_eV": -0.72}], "in_r²SCAN": {"bader_charge_without_and_with_the_hole_e": [0.48, -0.59], "species'_gain_of_bader_electrons_with_the_hole": 0.07, "correction_for_the_hole's_images_already_included_eV": 2.33}}, {"line": "C 1s", "atom": "C3", "which_is": "C in EtOH (which has no bond to the surface), bonded to 3 H and C", "atoms_like_it_with_itself": 1, "bond_lengths_ang": {"H": [1.09, 1.09, 1.09], "C": [1.51]}, "height_over_the_clean_face's_outermost_heavy_atom_ang": 2.9, "binding_energy_eV": {"r²SCAN": 290.92, "HSE06": 290.92, "PBEsol": 290.9}, "shifts": [{"from": "free EtOH's C bonded to 3 H and C", "eV": {"r²SCAN": 0.18, "HSE06": 0.18, "PBEsol": 0.14}, "initial-state_part_in_r²SCAN_eV": 0.8, "final-state_part_in_r²SCAN_eV": -0.62}], "in_r²SCAN": {"bader_charge_without_and_with_the_hole_e": [-0.02, -1.14], "species'_gain_of_bader_electrons_with_the_hole": 0.05, "correction_for_the_hole's_images_already_included_eV": 2.37}}], "agreement_of_the_functionals": {"shifts_whose_sign_they_agree_on": 4, "shifts_whose_sign_they_disagree_on": 0, "their_mean_span": "0.05 eV, or 12% of the shifts' mean size"}, "clean_face's_top_atoms'_binding_energies_in_r²SCAN_eV": ["O bonded to H and Si, 0.3 Å deep: 538.52", "O bonded to 2 Si, 1.3 Å deep: 538.13", "O bonded to 2 Si, 1.9 Å deep: 538.04", "O bonded to 2 Si, 2.9 Å deep: 537.98"], "structure": {"about": "In Å, with z along the outward normal. The atoms with lines are numbered, and the rest of the species and the slab's nearest atoms follow.", "cell_ang": [[12.857, 0.0, 0.0], [-2.052, 12.692, 0.0], [0.0, 0.0, 23.0]], "atoms": ["O1 0.00 0.00 0.00", "C2 -0.26 -0.43 1.36", "C3 -1.66 0.00 1.72", "H -2.39 -0.46 1.05", "H -1.76 1.08 1.67", "H -1.89 -0.32 2.74", "H 0.48 0.03 2.02", "H -0.16 -1.51 1.41", "H 0.88 -0.32 -0.27", "H -0.95 -1.04 -0.97", "H -0.94 1.39 -0.67", "O 2.28 -1.19 -1.08", "H 2.32 -2.15 -1.03", "O -1.56 -1.69 -1.39", "O 1.19 0.34 -2.89", "O -1.57 2.02 -1.07", "Si 2.52 -0.52 -2.55", "H -3.85 1.58 -1.13"]}, "run_times": ["the ground state of a slab in VASP, in PBEsol and then r²SCAN and then HSE06, with its answer to a field (121 atoms): 1,332 s on 16 vCPUs (Intel Xeon).", "a core hole of a slab in VASP, in PBEsol and then r²SCAN and then HSE06, 3 runs (121 atoms): 678 to 725 s each on 16 vCPUs (AMD EPYC, Intel Xeon)."]}